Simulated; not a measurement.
{"formula": "In6IrO12", "space_group": "R-3", "property": "effective masses", "method": {"name": "r²SCAN without spin–orbit coupling or phonons, as the bare bands' conductivity masses, averaged over each edge's carriers at 300 K", "program": "The DFT code and BoltzTraP2 26.3.1"}, "notes": ["A carrier's mass is the harmonic mean over directions.", "The distance to the next band is the least at one k-point, among the states within 0.1 eV of the edge.", "The masses are averaged over magnetic domains.", "Spin–orbit coupling on its heavy atoms can change the masses markedly.", "The moments are held in their order, which a real crystal may have lost at 300 K. Another order, even of nearly the same energy, can halve or double a heavy mass.", "The remaining notes are on the crystal's structure and ground state.", "With spin–orbit coupling a gap in r²SCAN is usually too narrow, so it needn't be nearer the real one than the gap without.", "The magnetic orders were compared without spin–orbit coupling, which is strong on Ir, and can change which is lowest.", "r²SCAN can choose the wrong magnetic order, or give one to a crystal that really has none."], "caution": "Some of these results are doubtful; see the notes after them.", "structure": {"cell": {"a": 9.477, "c": 8.977}, "sites": [["In", "18f", 0.0367, 0.2514, 0.6459], ["Ir", "3a", 0, 0, 0], ["O", "18f", 0.0224, 0.22, 0.3956], ["O", "18f", 0.0252, 0.1834, 0.8849]], "relaxed_in": "r²SCAN", "starting_structure": "a calculated one from the Alexandria database"}, "values": {"electron_mass_mₑ": 11, "electron_masses_by_direction_mₑ": {"in the ab plane": 9.3, "along c": 15}, "electron_density_of_states_mass_mₑ": 8.2, "effective_density_of_conduction_states_at_300_K_per_cm3": 5.9e+20, "distance_to_the_next_conduction_band_of_its_spin_eV": 0.0, "hole_mass_mₑ": 5.4, "hole_masses_by_direction_mₑ": {"in the ab plane": 4.6, "along c": 8.5}, "hole_density_of_states_mass_mₑ": 4.9, "effective_density_of_valence_states_at_300_K_per_cm3": 2.7e+20, "distance_to_the_next_valence_band_of_its_spin_eV": 0.0}, "ground_state": {"method": "r²SCAN", "program": "dft", "energy_above_hull_meV_per_atom": 22, "magnetic_order": "antiferromagnetic"}, "notes_on_the_results": {"notes": ["The gap of these bands, 0.85 eV, is well under HSE06's, 1.88, so their edges may be other states than the real ones, or have other shapes.", "The magnetic cell is twice as large as the crystal's primitive cell. That folds the bands, so the next band can be the same one, brought from another wavevector.", "A check of the slopes at some points suggests that the interpolation makes the holes about 8% too heavy.", "The remaining notes are on the crystal's structure and ground state.", "The ground state's band edges weren't searched for again with spin–orbit coupling, so its gap with that may be too wide.", "Without a U, the gap in r²SCAN of a compound with moments on an open d shell can be several times too narrow."], "on_the_method": {"known_error": "We have no test on magnets or on bands as narrow as its electrons' and holes', whose masses depend strongly on the functional, and whose real carriers often hop as small polarons."}}, "run_times": {"this_property": ["r²SCAN single point with band energies, 5 runs (38 atoms, 80 k-points, spin-polarised): from 60 s (bands at 16 k-points) to 3.5 min (bands at 320 k-points) on 16 vCPUs (AMD EPYC), summing to 13 min.", "BoltzTraP2, band interpolation and Boltzmann transport (38 atoms, 12 bands, 342 irreducible k-points): 11 s on 4 vCPUs (AMD EPYC).", "Together these used 3.4 vCPU-hours."]}}